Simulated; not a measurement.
{"material": "amorphous Ta₅₆Au₃₅Ti₉", "nominal_atomic_percent": {"Au": 35.0, "Ta": 56.0, "Ti": 9.0}, "how_its_cells_were_made": "The learned potential PET-MAD-S 1.6 cooled 6 melts of about 100 atoms (starting temperature 2600 to 2800 K) at 21 to 180 K/ps, with its pressure corrected to DFT's, to 45% of their starting temperature, and then to 300 K in a few ps. VASP, in r²SCAN at one k-point, without spin, then relaxed each glass's atoms and volume at 0 K. So fast a quench leaves more disorder than a real glass has, and the composition may really crystallise or unmix.", "cell": "Number 4 of 6. One cell's values scatter about the glass's.", "atoms_in_the_cell": {"Au": 35, "Ta": 57, "Ti": 9}, "structure": {"method": "A learned potential's quench, relaxed in r²SCAN by VASP.", "cubic_cell_side_angstrom": 12.24, "positions_angstrom": {"Au": [[7.47, 6.72, 0.01], [5.51, 0.31, 7.64], [4.65, 6.22, 0.28], [3.99, 3.43, 2.27], [2.7, 11.42, 11.7], [8.06, 7.87, 9.48], [10.35, 3.93, 12.16], [10.64, 2.62, 9.56], [6.25, 2.98, 6.64], [6.47, 4.23, 1.0], [3.78, 3.9, 10.95], [8.28, 0.9, 6.59], [3.96, 10.35, 9.3], [0.46, 1.26, 10.94], [4.47, 9.82, 6.59], [10.88, 12.16, 8.82], [1.36, 11.34, 9.08], [0.02, 9.09, 8.35], [6.4, 9.48, 11.31], [10.18, 2.8, 3.76], [1.79, 9.3, 6.17], [1.36, 2.59, 2.93], [8.51, 4.76, 2.96], [6.07, 7.61, 7.28], [6.45, 3.11, 3.84], [2.1, 11.56, 4.42], [6.96, 5.07, 10.04], [3.19, 1.29, 10.0], [6.06, 0.63, 2.66], [4.38, 1.06, 5.01], [1.8, 4.67, 0.9], [3.53, 2.5, 7.55], [11.64, 10.84, 11.31], [11.34, 1.85, 1.4], [5.17, 7.22, 9.84]], "Ta": [[5.69, 8.34, 4.61], [6.54, 5.6, 5.23], [1.26, 8.68, 10.99], [9.95, 6.59, 1.31], [6.65, 10.1, 8.54], [9.36, 10.25, 7.66], [12.18, 6.26, 11.99], [12.16, 4.09, 5.14], [10.22, 7.37, 7.75], [5.1, 11.1, 0.87], [9.81, 11.0, 4.91], [2.86, 8.17, 3.93], [8.6, 9.11, 0.69], [2.05, 5.31, 3.86], [11.21, 8.78, 5.68], [1.96, 4.78, 7.52], [8.42, 2.26, 1.53], [8.35, 3.24, 8.44], [3.76, 6.57, 5.97], [0.65, 6.69, 6.21], [9.97, 0.89, 11.55], [9.9, 8.69, 3.19], [11.68, 8.92, 1.01], [5.74, 12.2, 10.53], [8.32, 8.4, 5.58], [5.1, 8.5, 1.84], [6.97, 10.86, 5.81], [4.0, 3.91, 5.2], [4.85, 5.11, 7.99], [10.05, 11.37, 1.96], [7.54, 7.25, 2.88], [2.77, 7.76, 8.41], [10.63, 8.21, 10.69], [7.72, 12.02, 0.36], [11.73, 0.66, 3.91], [8.97, 10.53, 10.47], [5.6, 2.54, 9.42], [8.16, 5.75, 7.49], [0.86, 1.82, 8.21], [7.46, 10.21, 3.08], [10.98, 4.63, 7.49], [0.03, 7.08, 3.21], [8.41, 0.73, 3.77], [0.07, 10.13, 3.52], [2.58, 9.91, 1.77], [7.78, 2.61, 11.18], [10.88, 1.68, 6.49], [4.62, 10.71, 3.7], [1.52, 1.83, 5.62], [9.93, 5.5, 10.01], [8.18, 0.5, 9.31], [10.01, 6.14, 4.9], [5.26, 1.84, 0.22], [4.74, 6.0, 3.16], [3.26, 0.59, 2.21], [0.28, 6.46, 9.19], [0.7, 11.95, 1.37]], "Ti": [[8.77, 3.6, 5.7], [2.93, 12.0, 7.03], [0.06, 11.53, 6.49], [2.31, 2.14, 0.25], [2.25, 7.32, 1.25], [2.58, 6.23, 10.7], [0.61, 3.99, 10.23], [11.66, 4.51, 2.26], [3.8, 8.8, 11.5]]}}, "density": {"method": "The volume that VASP's r²SCAN gave after the learned potential's quench.", "known_error": "Against 31 measured amorphous metals it was 3% high on average, and its root-mean-square error in a change was 9%.", "g_per_cm3": 16.0}, "resistivity": {"method": "Calculated by the Kubo–Greenwood formula, in r²SCAN without spin, by our plane-wave PAW DFT code, at 500 eV on a shifted 3×3×3 mesh. The formula's delta function is broadened to a half-width of 0.1 eV at 1/e of its height. The conductivity is averaged over the axes. The structure is VASP's relaxed one, with no thermal motion, so the temperature enters only by the Fermi function. Spin–orbit coupling, localisation beyond the cell, and a real sample's impurities, voids and surfaces are left out.", "known_error": "It narrowly missed our bar on 93 measured amorphous metals with under 40% of Mn, Fe and Co. It was about 10% low on average, and the root-mean-square error of the logarithm was 26% (32% among films), against 53% for one constant. By a split made afterwards, the 71 that are based on transition metals give 21% against 28%, with 83% of clearly different pairs in the right order, where our bar is 85%. All ten that measure over 300 µΩ cm came out at 0.4 to 0.7 of that. Only one of the 93 held nitrogen, and none was a boride or phosphide of an early transition metal.", "cautions": ["Some of these results are doubtful; see the notes after them."], "at_300_k_microohm_cm": 186.0, "at_other_broadenings_microohm_cm": {"0.05 eV": 204.0, "0.2 eV": 172.0, "0.4 eV": 160.0}, "notes_on_the_results": {"cautions": ["In this cell, Bragg reflections are stronger than in most of our glasses, and such partial order can lower the resistivity.", "In this cell, the program found no broadening at which the conductivity is level at 300 K.", "Among the checked alloys that were calculated at 100 to 200 µΩ cm, one constant did as well as this method (22%), so a small difference from another such alloy may not be real."]}}, "density_of_states": {"method": "Our sums over the same levels, in r²SCAN without spin, by our plane-wave PAW DFT code, each broadened by exp(−x²/s²) with s = 0.15 eV, and counting both spins.", "known_error": "It wasn't checked against measurements. A measured Sommerfeld coefficient is larger than the bare one, by the electrons' coupling to vibrations and spins.", "at_the_fermi_level_per_ev_and_atom": 0.73}, "run_times": ["r²SCAN ground state and Kubo–Greenwood sums in our DFT code (101 atoms): 568 s on 16 vCPUs (AMD EPYC)."]}